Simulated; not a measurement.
{"formula": "C28H20N2O4", "space_group": "P-1", "property": "spin–orbit splittings at the band edges", "method": {"name": "r²SCAN with spin–orbit coupling", "program": "dft", "known_error": "In our tests on 11 semiconductors with no atom heavier than tellurium, r²SCAN's split-off energies were typically 5% under the measured ones (in Carrier and Wei, arXiv:cond-mat/0403409), while its gaps are usually too narrow, and its spin splittings have had only one test against measurement (Sakano et al., arXiv:1205.3005)."}, "notes": ["The bands, and so the gap, were made self-consistent with spin–orbit coupling, with no atom moved.", "The crystal has an inversion, which with time reversal keeps every level twofold, so no band's spins are split.", "Coordinates of k are in the reciprocal axes of the conventional cell.", "The remaining notes are on the crystal's structure and ground state.", "In a crystal of molecules, the gap in r²SCAN+rVV10 was typically 35 to 45% narrower than by G₀W₀ in our tests."], "structure": {"cell": {"a": 5.471, "b": 7.958, "c": 13.162, "alpha": 73.22, "beta": 82.24, "gamma": 74.44}, "sites": [["C", "2i", -0.002, 0.0986, 0.114], ["C", "2i", 0.0197, 0.7175, 0.6314], ["C", "2i", 0.0608, 0.5322, 0.676], ["C", "2i", 0.0612, 0.7596, 0.306], ["C", "2i", 0.0751, 0.7133, 0.9286], ["C", "2i", 0.095, 0.5625, 0.3483], ["C", "2i", 0.172, 0.9819, 0.8108], ["C", "2i", 0.1732, 0.1923, 0.4381], ["C", "2i", 0.2355, 0.9904, 0.0797], ["C", "2i", 0.2903, 0.471, 0.4165], ["C", "2i", 0.3064, 0.6124, 0.8977], ["C", "2i", 0.3288, 0.2864, 0.4621], ["C", "2i", 0.4054, 0.8835, 0.7804], ["C", "2i", 0.4729, 0.6977, 0.8242], ["H", "2i", 0.0544, 0.3493, 0.0124], ["H", "2i", 0.1371, 0.7921, 0.6513], ["H", "2i", 0.2119, 0.4613, 0.7293], ["H", "2i", 0.202, 0.0478, 0.4728], ["H", "2i", 0.2795, 0.8437, 0.1119], ["H", "2i", 0.3605, 0.4671, 0.9317], ["H", "2i", 0.3433, 0.3797, 0.1986], ["H", "2i", 0.4089, 0.5484, 0.4323], ["H", "2i", 0.4791, 0.2169, 0.5164], ["H", "2i", 0.5337, 0.9536, 0.7249], ["O", "2i", 0.1166, 0.1686, 0.7679], ["O", "2i", 0.175, 0.8497, 0.3323], ["N", "2i", 0.3937, 0.0634, 0.011]], "relaxed_in": "r²SCAN+rVV10", "starting_structure": "a measured one from the Crystallography Open Database"}, "values": {"r²SCAN_gap_without_the_coupling_eV": 2.45, "r²SCAN_gap_with_the_coupling_eV": 2.45, "valence_top_at": "zone-boundary point k = (0, 0.5, 0)", "conduction_bottom_at": "zone-boundary point k = (0.5, 0.5, 0.5)", "valence_spin_splitting_meV": 0, "valence_spin_splitting_coefficient_α_eV_Å": 0, "conduction_spin_splitting_meV": 0, "conduction_spin_splitting_coefficient_α_eV_Å": 0}, "ground_state": {"method": "r²SCAN+rVV10", "program": "dft", "energy_above_hull_meV_per_atom": 243, "magnetic_order": "none"}, "notes_on_the_results": {"notes": ["Without the coupling, neither edge is a threefold level that lies clear of the other bands, so no split-off energy is given."]}, "run_times": {"this_property": ["r²SCAN single point, 2 runs (54 atoms): 8 s (24 k-points) and 14 s (100 k-points) on 16 vCPUs (AMD EPYC).", "r²SCAN single point with band energies, 2 runs (54 atoms, 24 k-points): 15 s (bands at 51 k-points) and 23 s (bands at 111 k-points) on 16 vCPUs (AMD EPYC).", "r²SCAN+SOC single point with band energies (54 atoms, 24 k-points, with a search for the band edges over many further k-points): 19 s on 16 vCPUs (AMD EPYC).", "Together these used 21 vCPU-minutes."]}}